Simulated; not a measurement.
{"formula": "MgZrCu3", "space_group": "Cmcm", "property": "orbital make-up of the electronic states", "method": {"name": "r²SCAN, with Löwdin's projections of the states", "program": "our DFT code", "known_error": "In our tests on 61 crystals, our DFT code and VASP agreed within 0.05 eV on a centre and 1 point on a share nine times in ten, but another choice of orbitals often changes a share by 10 to 60% of itself, and typically moves a centre by 0.1 eV, or by 0.3 for an early metal's d and 0.7 for a metal's p."}, "notes": ["Our DFT code projects the states on free atoms' orbitals, made orthogonal by Löwdin's method, and our own script averages over energy, so counts and shares are approximate.", "A shell's centre is the mean energy of the middle 80% of its filled states, over all its element's atoms, and its marks are the means around their 10% and 90% points. Its count includes its share of the bonds, so a formally empty shell has one too.", "Energies are from the Fermi level, and states are counted down to −12 eV, or −17 for Zr 4d. A shell may have gaps between its marks, so its centre is a mean and needn't be a level. Weight in a distant band can pull a mark far out, and the centre too.", "Densities of states are of both spins, and are converged to about 5%, except beside narrow peaks and in dips. Those at the Fermi level are averaged over about 0.1 eV, so beside a steep edge they take in its tail."], "caution": "Some of these results are doubtful; see the notes after them.", "structure": {"cell": {"a": 2.88, "b": 25.021, "c": 4.266}, "sites": [["Mg", "4c", 0, 0.2133, 0.25], ["Zr", "4c", 0, 0.9262, 0.25], ["Cu", "4c", 0, 0.3256, 0.25], ["Cu", "4c", 0, 0.5247, 0.25], ["Cu", "4c", 0, 0.6233, 0.25]], "relaxed_in": "r²SCAN", "starting_structure": "a calculated one from the Alexandria database"}, "values": {"filled_shells": {"Zr 4d": {"electrons_per_atom": 3.4, "centre_eV": -2.18, "lower_mark_eV": -4.9, "upper_mark_eV": -0.3}, "Cu 3d": {"electrons_per_atom": 9.7, "centre_eV": -3.22, "lower_mark_eV": -4.2, "upper_mark_eV": -2.3}}, "states_at_the_fermi_level_per_eV_per_atom": 0.54, "mean_states_per_eV_per_atom_in_ranges_from_the_fermi_level": {"−1.5 to 0 eV": 0.5, "−0.3 to 0 eV": 0.52, "0 to 0.3 eV": 0.55, "0 to 1.5 eV": 0.47}, "shares_at_the_fermi_level_percent": {"Zr 4d": 45, "Cu 3d": 10, "the rest": 45}, "states_at_the_fermi_level_per_eV_per_atom_of_its_element": {"Zr 4d": 1.22, "Cu 3d": 0.092}}, "ground_state": {"method": "r²SCAN", "program": "our DFT code", "energy_above_hull_meV_per_atom": 83, "magnetic_order": "none"}, "notes_on_the_results": {"notes": ["Within 1.5 eV of the Fermi level the density of states, per eV and atom and averaged over about 0.1 eV, is highest (0.57) at +0.10 eV. Within 1.5 eV of the Fermi level it is lowest (0.39) at the upper end of that range.", "The rest of the states lies in shells that aren't named, such as most elements' outer s, or in no orbital, as between the atoms. At the Fermi level it is so large that the named shells are a poor description. Most metals' empty p shells aren't projected on, so their neighbours' counts and shares take in part of that weight."]}, "run_times": {"this_property": ["Our DFT code, r²SCAN single point with density of states (10 atoms, 1,152 k-points, 8,464-point k-mesh for the density of states): 1.8 min on 16 vCPUs (Intel Xeon)."]}}